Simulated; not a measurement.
{"formula": "Mn4InGaC2", "space_group": "P-6m2", "property": "Bader charges", "method": {"name": "r²SCAN, with Bader's analysis of the density", "program": "our DFT code", "known_error": "In our tests on over 100 crystals, our DFT code's and VASP's mean charges of an element differed by 0.01 e in the median, and by about 0.3 e at most, in perchlorates, where our DFT code's match a calculation with all the electrons."}, "notes": ["A Bader charge is not an oxidation state: in a salt it's usually smaller, and in an alloy it also counts how the atoms share the space.", "Our own script averages the atoms' charges, and gives any maximum of the density on a bond between two like atoms of a non-metal or metalloid to those atoms.", "Electrons between the atoms, as in an electride, count as an atom's unless the density has a maximum there.", "The remaining notes are on the crystal's structure and ground state.", "r²SCAN can give a metal moments that are too large, or that the real one lacks, and can choose the wrong order."], "values": {"mean_charges_e": {"Mn": 0.83, "In": -0.22, "Ga": -0.31, "C": -1.39}, "mean_basin_volumes_Å3": {"Mn": 10.1, "In": 19.8, "Ga": 16.9, "C": 9.8}}, "structure": {"cell": {"a": 2.962, "c": 12.745}, "sites": [["Mn", "2g", 0, 0, 0.3403], ["Mn", "2h", "1/3", "2/3", 0.1799], ["In", "1a", 0, 0, 0], ["Ga", "1d", "1/3", "2/3", 0.5], ["C", "2i", "2/3", "1/3", 0.2586]], "relaxed_in": "r²SCAN", "starting_structure": "a calculated one from the Open Quantum Materials Database"}, "ground_state": {"method": "r²SCAN", "program": "our DFT code", "energy_above_hull_meV_per_atom": 28, "magnetic_order": "antiferromagnetic"}, "run_times": {"this_property": ["Our DFT code, r²SCAN single point with Bader charges (8 atoms, 1,156 k-points, spin-polarised): 34 s on 16 vCPUs (AMD EPYC)."]}}